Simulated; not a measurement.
{"step": "HCl* → Cl* + H*", "face": "θ-CuAl₂(101)", "about": "Part of a network of reactions for the thermal atomic layer deposition of CuAl2 on itself. The slab was cut from the crystal at rev-vdW-DF2's lattice (a = 6.044, c = 4.870 Å), and is 6.3 Å thick, with its lowest 42% of atoms held and Al and Cu outermost. In rev-vdW-DF2 its surface energy is 20% above that of the lowest face that was tried, (001), at chemical potentials midway between those of the film's equilibria with its two neighbouring solids. In rev-vdW-DF2's tests of this slab with Cl, CO and an adatom, a finer k-mesh than the energies' moved an energy of adsorption by up to 0.03 eV (2.5%), a wider cell (where the site was the same) by 0.01 eV (1.1%), and more held layers by 0.11 eV (10.4%), where the percentages are of those energies' mean size. By rev-vdW-DF2's static energies this ending would take up more Al even at the film's Al-poor limit, so a lone fragment here binds to a face that would probably be partly covered. The film is taken to be this form of the crystal, though it may grow in another, or be amorphous.", "method": "Plane-wave PAW DFT in our DFT code. rev-vdW-DF2 made the structures and vibrations, from starts that learned potentials proposed, and r²SCAN+rVV10, optB88-vdW and RPBE are single points on those structures. optB88-vdW is close kin to rev-vdW-DF2, so their agreement shows little, and RPBE has no dispersion, so it binds large fragments too weakly. A star marks what is adsorbed. Each fragment is alone in its cell on a clean face, where a film that grows is crowded and rough. Energies are electronic, with no zero-point energy unless they say so. The slab is Al48Cu24, with its lowest 30 atoms held, in a cell of 1.41 nm² by 22.5 Å, with a dipole correction. Its k-mesh is 2×2 shifted for structures and 3×3 shifted for energies, which are extrapolated from a Gaussian smearing of 0.2 eV. Each energy had a search for lower electronic states. rev-vdW-DF2's also tested for a magnet, and the other methods have spin only where it found one. Wavenumbers are with the slab held still, so by the reduced mass the stretch of a bond to one of its atoms is too low, by up to about half where that atom is much the lighter. Reactants and products are each at their lowest found, and apart, from runs that aren't among those timed here. Free molecules and solids were relaxed in rev-vdW-DF2 too, in cells and meshes of their own, and each method has one cutoff for them and the slab. Atoms count as bonded within 1.22 times the sum of their covalent radii plus 0.1 Å, and hollows of different stacking aren't told apart.", "search": "The learned potential PET-MAD began 18 scans and 40 guesses with the bonds half made, and refined the lowest, which it also tried at 24 other places. Another learned potential climbed from 32 copies of the lowest tops. DFT tried 3 of the lowest paths, and a lower one may exist. Moves between sites and conformers are taken to be faster than the step. One calculator jumped between all these structures, which is the likely cause of any warning on its trajectory's energy.", "known_errors": ["Against 15 barriers of small molecules on Ru, Rh, Ir and NiAl, derived from measurements (three are those of functionals that match molecular beams, one of them RPBE), the mean absolute error was 0.41 eV (46% of the mean size) in rev-vdW-DF2, 0.50 (55%) in r²SCAN+rVV10, 0.35 (39%) in optB88-vdW and 0.16 (18%) in RPBE. On average rev-vdW-DF2 put the 7 from the gas 0.56 eV (77%) too low, the 5 splittings on the surface 0.29 eV (31%) too low and the 3 recombinations 0.28 eV (22%) too high. In rev-vdW-DF2, 29 differences between them of over 0.2 eV (0.87 on average) were 58% off, and 86% had the right sign. So rev-vdW-DF2 missed our pass mark (0.2 eV and 25%, with differences under 50% off and 85% right in sign). RPBE met it. Trends between faces are barely tested. No measured case had a halogen, a precursor or a large ligand, or was on Mo or a silicide.", "A random 162 steps were searched again on PET-MAD alone, about three times as hard and from another seed. In rev-vdW-DF2 its top was over 0.1 eV lower (about 14% of a typical barrier) in 24, and that much higher in 11. Only 10 of the lower ones were converged saddles that lead to the products, and those were at most 0.5 eV lower.", "As a test of the program alone, VASP made r²SCAN+rVV10 single points on the same structures for 1099 steps of smaller fragments without spin. Its barriers differed from our DFT code's by a mean 0.004 eV (0.6% of their mean size), and by at most 0.03."], "outcome": "The top is a saddle that was converged on DFT's forces, with a negative curvature along its mode. DFT relaxations from its two sides gave the structures before and after it. Those could stop at 0.05 eV/Å, so either may be a shelf and no true minimum.", "top_above_the_reactants_eV": {"rev-vdW-DF2": 0.07, "r²SCAN+rVV10": 0.09, "optB88-vdW": 0.1, "RPBE": 0.17, "range": "0.10 eV, 93% of their mean size (0.03 eV without RPBE)"}, "top_above_the_free_molecule_eV": {"rev-vdW-DF2": -0.19, "r²SCAN+rVV10": -0.16, "optB88-vdW": -0.18, "RPBE": 0.19, "range": "0.38 eV, 211% of their mean size (0.03 eV without RPBE)", "signs": "differ, but only by RPBE's"}, "reaction_energy_eV": {"rev-vdW-DF2": -1.54, "r²SCAN+rVV10": -1.88, "optB88-vdW": -1.56, "RPBE": -1.42, "range": "0.46 eV, 29% of their mean size (0.34 eV without RPBE)", "signs": "agree"}, "rates": {"about": "By transition-state theory, at kT/h over the highest in free energy of the top and the two sides, with no tunnelling, diffusion or count of equivalent paths. Where two fragments meet, a constant is per site, and is to be multiplied by both coverages. The adsorbate's atoms vibrate harmonically on a rigid slab, with imaginary modes and those under 50 cm⁻¹ raised to that, which understates the entropy of what is loosely bound.", "°C": [200, 300, 400], "forward": {"rev-vdW-DF2_zero_point_change_to_the_top_eV": -0.08, "rev-vdW-DF2_prefactor_over_the_top_at_300_°C_per_s": "5.3e+11", "log10_rate_constant_per_s": {"rev-vdW-DF2": [11.9, 11.9, 11.8], "r²SCAN+rVV10": [11.6, 11.6, 11.7], "optB88-vdW": [11.5, 11.6, 11.6], "RPBE": [10.8, 11.0, 11.1], "range": [1.1, 0.9, 0.7], "range_without_RPBE": [0.4, 0.3, 0.2]}}, "backward": {"rev-vdW-DF2_zero_point_change_to_the_top_eV": -0.09, "rev-vdW-DF2_prefactor_over_the_top_at_300_°C_per_s": "8.9e+12", "log10_rate_constant_per_s": {"rev-vdW-DF2": [-3.3, -0.4, 1.7], "r²SCAN+rVV10": [-7.2, -3.6, -1.1], "optB88-vdW": [-3.9, -0.9, 1.2], "RPBE": [-3.1, -0.2, 1.8], "range": [4.1, 3.4, 2.9], "range_without_RPBE": [3.9, 3.2, 2.8]}}, "from_the_gas": {"about": "Of an ideal gas that is trapped at every collision, and then either leaves or takes this step, on 15 sites a nm².", "collisions_per_site_and_s_at_10_Pa": [13000.0, 12000.0, 11000.0], "log10_chance_per_collision": {"rev-vdW-DF2": [-0.2, -0.3, -0.5], "r²SCAN+rVV10": [-0.3, -0.5, -0.6], "optB88-vdW": [-0.2, -0.3, -0.5], "RPBE": [-3.7, -3.4, -3.1], "range": [3.5, 3.1, 2.6], "range_without_RPBE": [0.1, 0.2, 0.1]}}}, "in_rev-vdW-DF2": {"apart": {"HCl*": "no bond to the slab", "Cl*": "Cl to 1 Al and 1 Cu", "H*": "H to 1 Al and 1 Cu"}, "along_the_path": {"before": {"eV_against_the_top_on_the_structures_mesh": -0.07, "parting_Cl1–H2_Å": 1.33, "bonded": "no bond to the slab"}, "top": {"eV_against_the_top_on_the_structures_mesh": 0.0, "parting_Cl1–H2_Å": 1.48, "bonded": "Cl to 1 Al"}, "after": {"eV_against_the_top_on_the_structures_mesh": -1.54, "parting_Cl1–H2_Å": 4.63, "bonded": "Cl to 1 Al and 1 Cu; H to 1 Al and 1 Cu"}}, "at_the_top": {"bonds_to_the_slab_Å": {"Cl1–Al(s)": [2.67]}, "own_bonds_Å": {"Cl1–H2": 1.48}, "bader_charge_e": -0.33, "bader_charges_e": {"Cl1": -0.51, "H2": 0.18}, "work_function_eV": {"clean": 4.6, "with_it": 4.68}, "largest_move_of_a_slab_atom_Å": 0.28, "wavenumbers_cm-1": "181i 60 107 329 579 674", "structure_Å": "Cl1 0.00 0.00 2.01; H2 1.04 0.44 1.06; Al(s) -1.62 -0.83 0.06"}}, "notes": ["No barrier was sought between the gas and its adsorbed state."], "run_times": ["a search for a fragment's poses with the learned potential PET-MAD (74 atoms): 106 s on 16 vCPUs (AMD EPYC).", "a search for a step's saddles with the learned potential PET-MAD (74 atoms): 1,245 s on 16 vCPUs (AMD EPYC).", "rev-vdW-DF2 search for a saddle and its ends in our DFT code, with the learned potential PET-MAD choosing the steps (74 atoms): 521 s on 16 vCPUs (AMD EPYC).", "rev-vdW-DF2 relaxation of a slab in our DFT code (72 atoms): 53 s on 16 vCPUs (Intel Xeon).", "rev-vdW-DF2 single point on a slab in our DFT code, with a search for lower electronic states, 3 runs (72 to 74 atoms): 18 to 766 s each on 16 vCPUs (AMD EPYC, Intel Xeon).", "r²SCAN+rVV10 single point on a slab in our DFT code, with a search for lower electronic states, 2 runs (72 to 74 atoms): 116 to 152 s each on 16 vCPUs (AMD EPYC, Intel Xeon).", "optB88-vdW single point on a slab in our DFT code, with a search for lower electronic states, 2 runs (72 to 74 atoms): 28 to 121 s each on 16 vCPUs (AMD EPYC, Intel Xeon).", "RPBE single point on a slab in our DFT code, with a search for lower electronic states, 2 runs (72 to 74 atoms): 21 to 30 s each on 16 vCPUs (AMD EPYC).", "searches for saddles and their ends with a learned potential, and not DFT (74 atoms): 13 s on one shared H100.", "rev-vdW-DF2 force constants of an adsorbate by finite differences in our DFT code (74 atoms): 116 s on 16 vCPUs (AMD EPYC)."]}